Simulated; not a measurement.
{"formula": "Cu5Au6Ga", "space_group": "P2/m", "property": "Bader charges", "method": {"name": "r²SCAN, with Bader's analysis of the density", "program": "our DFT code", "known_error": "In our tests on over 100 crystals, our DFT code's and VASP's mean charges of an element differed by 0.01 e in the median, and by about 0.3 e at most, in perchlorates, where our DFT code's match a calculation with all the electrons."}, "notes": ["A Bader charge is not an oxidation state: in a salt it's usually smaller, and in an alloy it also counts how the atoms share the space.", "Our own script averages the atoms' charges, and gives any maximum of the density on a bond between two like atoms of a non-metal or metalloid to those atoms.", "Electrons between the atoms, as in an electride, count as an atom's unless the density has a maximum there.", "The values leave out spin–orbit coupling."], "structure": {"cell": {"a": 4.563, "b": 5.776, "c": 7.055, "beta": 107.11}, "sites": [["Cu", "1a", 0, 0, 0], ["Cu", "2m", 0.2659, 0, 0.6628], ["Cu", "2n", 0.2654, 0.5, 0.659], ["Au", "2j", 0.5, 0.2481, 0], ["Au", "4o", 0.2242, 0.2487, 0.3324], ["Ga", "1b", 0, 0.5, 0]], "relaxed_in": "r²SCAN", "starting_structure": "a calculated one from the Alexandria database"}, "values": {"mean_charges_e": {"Cu": 0.36, "Au": -0.42, "Ga": 0.75}, "mean_basin_volumes_Å3": {"Cu": 11.1, "Au": 18.5, "Ga": 11.6}}, "ground_state": {"method": "r²SCAN", "program": "our DFT code", "energy_above_hull_meV_per_atom": 13, "magnetic_order": "none"}, "run_times": {"this_property": ["Our DFT code, r²SCAN single point with Bader charges (12 atoms, 480 k-points): 25 s on 16 vCPUs (AMD EPYC)."]}}